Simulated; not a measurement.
{"formula": "Ca4Rh3C5", "space_group": "C2/m", "property": "plasma frequency and Fermi velocity", "method": {"name": "r²SCAN", "program": "The DFT code and BoltzTraP2 26.3.1", "known_error": "In our tests on 28 metals, its plasma frequencies missed the measured ones by 13% in the median and were mostly too high, most of all in the magnets Fe and FeSn, at 1.7 and 2.6 times the measured."}, "notes": ["BoltzTraP2 interpolated the bands from 793 irreducible k-points. The sums over the Fermi surface are at 300 K, without spin–orbit coupling. The plasma frequency is Drude's, unscreened. All electrons are taken to have one mean free path λ, which isn't calculated. Correlations that make electrons heavier are left out."], "values": {"plasma_frequency_eV": 2.15, "rms_fermi_velocity_1e5_m_per_s": 3.34, "resistivity_times_mean_free_path_1e-16_ohm_m2": 39.5, "lowest_plasma_frequency_eV": 0.4, "highest_plasma_frequency_eV": 3.38, "resistivity_times_mean_free_path_along_best_axis_1e-16_ohm_m2": 17.4, "resistivity_times_mean_free_path_along_worst_axis_1e-16_ohm_m2": 843}, "structure": {"cell": {"a": 11.435, "b": 3.871, "c": 10.09, "beta": 114.55}, "sites": [["Ca", "4i", 0.1011, 0, 0.3999], ["Ca", "4i", 0.2555, 0, 0.8358], ["Rh", "2a", 0, 0, 0], ["Rh", "4i", 0.4538, 0, 0.1688], ["C", "2b", 0, 0.5, 0], ["C", "4i", 0.3211, 0, 0.3956], ["C", "4i", 0.3887, 0, 0.3211]], "relaxed_in": "r²SCAN", "starting_structure": "a calculated one from the Alexandria database"}, "ground_state": {"method": "r²SCAN", "program": "dft", "energy_above_hull_meV_per_atom": 38, "magnetic_order": "none"}, "notes_on_the_results": {"notes": ["The plasma frequency is 3.38 eV along b, 1.54 at 2° from c and 0.40 at 2° from the normal to the bc plane, with a root mean square of 2.15. On their own k-mesh, these sums have 0.27 states per eV and atom at the Fermi level.", "The resistivity times λ is 17.4 × 10⁻¹⁶ Ω m² along b, 58.0 along c and 843 normal to the bc plane, with a harmonic mean of 39.5."]}, "run_times": {"this_property": ["r²SCAN single point with band energies, 5 runs (12 atoms, 240 k-points): from 11 s (bands at 111 k-points) to 16 s (bands at 320 k-points) on 16 vCPUs (AMD EPYC), summing to 70 s.", "BoltzTraP2, band interpolation and Boltzmann transport, 3 runs (12 atoms, 4 bands): from 4 s (111 irreducible k-points) to 5 s (793 irreducible k-points) on 4 vCPUs (AMD EPYC), summing to 13 s.", "Together these used 20 vCPU-minutes."]}}